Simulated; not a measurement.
{"formula": "Y2CdSe4", "space_group": "Fd-3m", "property": "band gap under pressure", "method": {"name": "r²SCAN+rVV10, from cells of slightly less and more volume with the shape and atoms relaxed, at 0 K", "program": "dft", "known_error": "In our tests of r²SCAN on nine mostly stiff crystals without moments, the gap's dE/d ln V was on average 1.0 eV from the measured one and its dE/dP 7 meV per GPa, though a soft crystal's error per GPa can be many times that."}, "caution": "Some of these results are doubtful; see the notes after them.", "values": {"gap_slope_with_pressure_meV_per_GPa": -13.2, "gap_slope_with_log_volume_eV": 0.79, "least_direct_gap_slope_with_log_volume_eV": 0.79, "hydrostatic_bulk_modulus_GPa": 59.9}, "structure": {"origin_choice": 2, "cell": {"a": 11.681}, "sites": [["Y", "16c", 0, 0, 0], ["Cd", "8b", 0.375, 0.375, 0.375], ["Se", "32e", 0.2439, 0.2439, 0.2439]], "relaxed_in": "r²SCAN+rVV10", "starting_structure": "a calculated one from the Materials Project"}, "ground_state": {"method": "r²SCAN+rVV10", "program": "dft", "energy_above_hull_meV_per_atom": 3, "band_gap_eV": 1.05, "magnetic_order": "none"}, "notes_on_the_results": {"notes": ["With 2% less and more volume (steps of 0.02 in ln V), and the shape and atoms relaxed, the pressure changes by +1.25 and −1.15 GPa, which is a bulk modulus of 59.9 GPa.", "The r²SCAN+rVV10 gap changes by −18 meV when squeezed and by +14 meV when stretched, so dE/d ln V is 0.79 eV and dE/dP is −13.2 meV per GPa.", "The gap stays direct, so the least direct gap has nearly the same slope.", "A slope of under 1 eV in the volume is within the method's error, so even its sign is unsure.", "The remaining notes are on the crystal's structure and ground state.", "At its size, the gap in r²SCAN+rVV10 is typically 20 to 40% too narrow, by our tests, and can be under half the real one."]}, "run_times": {"this_property": ["r²SCAN+rVV10 relaxation in a fixed cell, 3 runs (14 atoms, 5×5×5 k-mesh, 3 steps): 10 to 11 s each on 16 vCPUs (AMD EPYC), summing to 32 s.", "r²SCAN+rVV10 single point with band energies, 3 runs (14 atoms, 3×3×3 k-mesh, bands at 8 k-points): 12 to 18 s each on 4 vCPUs (AMD EPYC), summing to 45 s.", "Together these used 12 vCPU-minutes."]}}